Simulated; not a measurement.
{"formula": "RhIr2Ga4", "space_group": "I4/mmm", "property": "electric field gradients and quadrupole couplings", "method": {"name": "r²SCAN", "program": "dft", "known_error": "These runs use's own PAW data, which differ from the ground state's."}, "notes": ["The gradients are for atoms at rest. Vzz is the tensor's principal value of largest size. A coupling is the size of eQVzz/h, for the isotope's tabulated quadrupole moment Q (Stone, IAEA, INDC(NDS)-0833, 2021).", "Spin–orbit coupling is left out, which can move the gradients at and beside Ir. In our tests it moved some heavy elements' by next to nothing, and Bi's in Bi₂Se₃ by over half."], "caution": "Some of these results are doubtful; see the notes after them.", "values": {"sites": {"Rh": {"Vzz_1e21_V_per_m2": 4.6, "asymmetry": 0.0}, "Ir": {"Vzz_1e21_V_per_m2": 4.17, "asymmetry": 0.02, "Vzz_axis": "at right angles to c", "isotope": "191Ir", "quadrupole_coupling_size_MHz": 82.3, "highest_NQR_line_MHz": 41.2}, "Ga": {"Vzz_1e21_V_per_m2": 9.61, "asymmetry": 0.32, "isotope": "69Ga", "quadrupole_coupling_size_MHz": 39.7, "highest_NQR_line_MHz": 20.2}}}, "structure": {"cell": {"a": 6.043, "c": 5.816}, "sites": [["Rh", "2a", 0, 0, 0], ["Ir", "4c", 0, 0.5, 0], ["Ga", "8f", 0.25, 0.25, 0.25]], "relaxed_in": "r²SCAN", "starting_structure": "a calculated one from the Alexandria database"}, "ground_state": {"method": "r²SCAN", "program": "dft", "energy_above_hull_meV_per_atom": 103, "magnetic_order": "none"}, "notes_on_the_results": {"notes": ["Among the atoms of Ir, Vzz lies along 2 different directions.", "By Löwdin's projections in the DFT code, Ir's d orbitals hold 8.14 electrons, and dxy + dx²−y² − (dxz + dyz)/2 − dz² is +0.05, with z along the axis of Vzz. These counts move charge from anions to cations, so they compare only between sites with like neighbours, and to about 0.03 electron. A positive imbalance makes Vzz more positive, but uneven p orbitals, which aren't counted, often outweigh it.", "The gradient at Ir is less sure than the known error says.", "At Rh and Ga, a coarser mesh of k-points may change the gradient by up to a quarter, or by 0.04 × 10²¹ V/m² where it is small."]}, "run_times": {"this_property": ["r²SCAN single point with electric field gradients (7 atoms, 16×16×16 k-mesh): 83 s on 4 vCPUs (Intel Xeon).", "r²SCAN single point with electric field gradients on a coarser k-mesh as a check (7 atoms, 12×12×12 k-mesh): 22 s on 4 vCPUs (Intel Xeon).", "r²SCAN single point (7 atoms, 768 k-points): 27 s on 4 vCPUs (Intel Xeon).", "Together these used 8.8 vCPU-minutes."]}}